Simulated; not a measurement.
{"formula": "Ti8O13", "space_group": "R-3", "property": "band gap and magnetic moments under pressure", "method": {"name": "r²SCAN+U (U = 1.4 eV on Ti), from cells of slightly less and more volume with the shape and atoms relaxed, at 0 K", "program": "dft", "known_error": "In our tests of r²SCAN on nine mostly stiff crystals without moments, the gap's dE/d ln V was on average 1.0 eV from the measured one and its dE/dP 7 meV per GPa, though a soft crystal's error per GPa can be many times that, and those tests say nothing of a magnet's slopes."}, "notes": ["The remaining notes are on the crystal's structure and ground state.", "r²SCAN+U can choose the wrong magnetic order, or give one to a crystal that really has none.", "A U can give moments to a compound with one d electron that really has none, as it does the metal SrVO₃, and VO₂, whose ions really pair."], "values": {"gap_slope_with_pressure_meV_per_GPa": -9.8, "gap_slope_with_log_volume_eV": 1.58, "least_direct_gap_slope_with_log_volume_eV": 1.64, "log_moment_slope_with_log_volume": 0.33, "hydrostatic_bulk_modulus_GPa": 162}, "structure": {"cell": {"a": 7.906, "c": 14.03}, "sites": [["Ti", "6c", 0, 0, 0.2709], ["Ti", "18f", 0.0141, 0.2433, 0.9159], ["O", "3a", 0, 0, 0], ["O", "18f", 0.0177, 0.2007, 0.1684], ["O", "18f", 0.0821, 0.2398, 0.6659]], "relaxed_in": "r²SCAN+U (U = 1.4 eV on Ti)", "starting_structure": "a calculated one from the Materials Project"}, "ground_state": {"method": "r²SCAN+U", "program": "dft", "energy_above_hull_meV_per_atom": 36, "band_gap_eV": 1.05, "magnetic_order": "antiferromagnetic"}, "notes_on_the_results": {"notes": ["With 2% less and more volume (steps of 0.02 in ln V), and the shape and atoms relaxed, in the same magnetic order, the pressure changes by +3.33 and −3.17 GPa, which is a bulk modulus of 162 GPa. Each 1% of volume changes a by 0.35% and c by 0.31%.", "The r²SCAN+U gap changes by −30 meV when squeezed and by +34 meV when stretched, so dE/d ln V is 1.58 eV and dE/dP is −9.8 meV per GPa.", "The least direct gap changes by −31 meV when squeezed and by +35 meV when stretched, so its dE/d ln V is 1.64 eV and its dE/dP is −10.1 meV per GPa.", "The integral of the spin density's size, which is 0.28 μB per atom, changes by −0.68% when squeezed and by +0.65% when stretched, so d ln m/d ln V is 0.33."]}, "run_times": {"this_property": ["r²SCAN+U relaxation in a fixed cell, 7 runs (42 atoms, 81 k-points, spin-polarised): from 51 s to 77 s (both of those: 5 steps) on 16 vCPUs (AMD EPYC), summing to 7.1 min.", "r²SCAN+U single point with band energies, 3 runs (42 atoms, 81 k-points, spin-polarised): from 30 s (bands at 20 k-points) to 49 s (bands at 35 k-points) on 16 vCPUs (AMD EPYC), summing to 2.0 min.", "Together these used 2.4 vCPU-hours."]}}